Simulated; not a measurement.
{"formula": "Y5CoTe4", "space_group": "I4/m", "property": "band gap and magnetic moments under pressure", "method": {"name": "r²SCAN+rVV10, from cells of slightly less and more volume with the shape and atoms relaxed, at 0 K", "program": "dft", "known_error": "In our tests of r²SCAN on nine mostly stiff crystals without moments, the gap's dE/d ln V was on average 1.0 eV from the measured one and its dE/dP 7 meV per GPa, though a soft crystal's error per GPa can be many times that, and those tests say nothing of a magnet's slopes."}, "notes": ["The slopes leave out spin–orbit coupling, which can change them.", "The remaining notes are on the crystal's structure and ground state.", "r²SCAN+rVV10 can choose the wrong magnetic order, or give one to a crystal that really has none."], "caution": "The crystal's structure or ground state is in some doubt; see the notes after the results.", "values": {"gap_slope_with_pressure_meV_per_GPa": -62.7, "gap_slope_with_log_volume_eV": 3.43, "least_direct_gap_slope_with_log_volume_eV": 2.73, "log_moment_slope_with_log_volume": 0.72, "hydrostatic_bulk_modulus_GPa": 54.8}, "structure": {"cell": {"a": 9.651, "c": 6.088}, "sites": [["Y", "2a", 0, 0, 0], ["Y", "8h", 0.2475, 0.4113, 0], ["Co", "2b", 0, 0, 0.5], ["Te", "8h", 0.0902, 0.6911, 0]], "relaxed_in": "r²SCAN+rVV10", "starting_structure": "a calculated one from the Alexandria database"}, "ground_state": {"method": "r²SCAN+rVV10", "program": "dft", "energy_above_hull_meV_per_atom": 41, "band_gap_eV": 0.24, "band_gap_with_spin_orbit_eV": 0.24, "magnetic_order": "antiferromagnetic"}, "notes_on_the_results": {"notes": ["With 1% less and more volume (steps of 0.01 in ln V), and the shape and atoms relaxed, in the same magnetic order, the pressure changes by +0.56 and −0.53 GPa, which is a bulk modulus of 54.8 GPa. Each 1% of volume changes a by 0.38% and c by 0.24%.", "The r²SCAN+rVV10 gap changes by −33 meV when squeezed and by +36 meV when stretched, so dE/d ln V is 3.43 eV and dE/dP is −62.7 meV per GPa.", "The least direct gap changes by −27 meV when squeezed and by +28 meV when stretched, so its dE/d ln V is 2.73 eV and its dE/dP is −49.8 meV per GPa.", "The integral of the spin density's size, which is 0.35 μB per atom, changes by −0.76% when squeezed and by +0.69% when stretched, so d ln m/d ln V is 0.72.", "The remaining notes are on the crystal's structure and ground state.", "The ground state's band edges weren't searched for again with spin–orbit coupling, so its gap with that may be too wide.", "Calculated moments can open a gap as narrow as this crystal's in one that is really a metal, as r²SCAN's do in TaSe₂, though a real gap may also be wider."]}, "run_times": {"this_property": ["r²SCAN+rVV10 relaxation in a fixed cell, 9 runs (20 atoms, 75 k-points, spin-polarised): from 97 s (4 steps) to 4.1 min (3 steps) on 16 vCPUs, summing to 27 min.", "r²SCAN+rVV10 single point with band energies, 3 runs (20 atoms, 75 k-points, spin-polarised): from 2.4 min (bands at 183 k-points) to 2.8 min (bands at 158 k-points) on 16 vCPUs (Intel Xeon), summing to 8.0 min.", "Together these used 9.4 vCPU-hours."]}}